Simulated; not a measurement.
{"formula": "YSb", "space_group": "Fm-3m", "property": "phonon-limited electrical resistivity", "method": {"name": "Harmonic phonons and their coupling to the electrons by linear response in r²SCAN, without spin–orbit coupling, and then the Boltzmann equation, whose result our own script scales to the converged plasma energy", "program": "dft", "known_error": "In our tests it gave 0.35 to 1.6 times the measured resistivities of 37 compounds, and typically 0.85 times."}, "notes": ["The mesh of phonons stands for a supercell 13 Å wide. The electrons' smearing of 0.4 eV, with which the phonons were calculated, can hide a weak charge-density wave. For the sums over the Fermi surface, the phonons and their coupling were interpolated onto a much denser mesh.", "The wire is a square one along an edge of the cubic cell, whose walls scatter every electron diffusely. Wires in other directions may differ: in our two tests on cubic metals, they gave up to 7% more in NiAl, and about twice as much in ReO₃.", "In our tests on 20 superconductors, λ in r²SCAN was typically 1.5 times the value inferred from experiment."], "caution": "Some of these results are doubtful; see the notes after them.", "structure": {"cell": {"a": 6.183}, "sites": [["Y", "4a", 0, 0, 0], ["Sb", "4b", 0.5, 0.5, 0.5]], "relaxed_in": "r²SCAN+rVV10", "starting_structure": "a measured one from the Crystallography Open Database"}, "values": {"resistivity_300K_microohm_cm": 24, "resistivity_rise_300K_percent_per_K": 0.36, "resistivity_77K_microohm_cm": 3.8, "resistivity_of_8nm_wire_along_best_of_three_axes_300K_microohm_cm": 94, "current_weighted_mean_free_path_300K_nm": 34, "drude_lifetime_300K_fs": 45, "electronic_thermal_conductivity_by_wiedemann_franz_300K_W_per_m_K": 30, "plasma_energy_eV": 2.1, "root_mean_square_fermi_speed_1e6_m_per_s": 0.69, "states_of_both_spins_at_fermi_level_per_eV_per_atom": 0.11, "electron_phonon_coupling_lambda": 0.09, "transport_electron_phonon_coupling": 0.09, "phonon_energy_below_which_half_of_the_transport_coupling_lies_meV": 20, "phonon_energy_below_which_half_of_the_resistivity_at_77K_lies_meV": 19}, "ground_state": {"method": "r²SCAN+rVV10", "program": "dft", "energy_above_hull_meV_per_atom": 0, "magnetic_order": "none"}, "notes_on_the_results": {"notes": ["The values aren't for the structure given, but for the one to which it relaxes again in r²SCAN without dispersion forces, where its volume is 1.3% larger.", "In μΩ cm, the resistivity is 1207 times the transport coupling, λ_tr, over the square of the plasma energy in eV, times 0.96 for how fully 300 K excites the phonons, and times 0.99 for the rest: the current favours the states that scatter least, and the bands change within kT of the Fermi level. The rise with temperature and the value at 77 K are by Ziman's formula, which at 77 K lay 10 to 80% above the full Boltzmann equation in our tests.", "The mean free path isn't scaled to the converged plasma energy, and its convergence with the mesh for the Fermi surface wasn't checked. With an eighth of the points on the mesh for the Fermi surface, the resistivity comes out 1% lower, and the wire's differs by 24%. The full mesh's density of states is within 3% of the converged one. The phonons' own mesh wasn't refined. The phonons were calculated directly at none of the wavevectors that would double the primitive cell, so an instability there could be missed."]}, "run_times": {"this_property": ["r²SCAN single point (2 atoms, 6×6×6 k-mesh): 4 s on 4 vCPUs (AMD EPYC).", "r²SCAN relaxation, 2 runs (2 atoms): 8 s (12×12×12 k-mesh, 4 steps) and 10 s (15×15×15 k-mesh, 2 steps) on 4 vCPUs (AMD EPYC).", "r²SCAN DFPT electron–phonon coupling with its ground state, Boltzmann resistivity and Eliashberg equations (2 atoms, 9×9×9 k-mesh, 3×3×3 q-mesh, 22×22×22 fine k- and q-mesh): 3.1 min on 16 vCPUs (AMD EPYC).", "Together these used 51 vCPU-minutes."]}}